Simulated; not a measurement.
{"material": "amorphous SiO₂/largely crystalline HfO₂ with an oxide layer of 75% P and 25% Po", "family": "dipole layers between amorphous silica and largely crystalline hafnia", "design": {"dopant": "P", "codopant": "Po", "share": 25}, "added_cations_1e14_per_cm2": {"P": 5.44, "Po": 1.81}, "method": "Learned potentials made this structure. NEP89 quenched the two films, and PET-MAD relaxed them, and then, with every mass set to 25 u, melted the middle of the stack at 5000 K, held it at 3200 K for 4.5 ps, cooled it to 1400 K in 9 ps and then to 100 K, and relaxed it. r²SCAN at 500 eV (PAW, Γ point, dipole correction) then relaxed it for up to 12 steps, towards 0.12 eV/Å. Atoms tagged 0 stayed where the potentials put them, and those tagged 2 moved as one body. The undoped stacks' and crystalline oxides' values were calculated beforehand in the DFT code, with the same PAW files. A threshold shift is the vacuum step of a blank, which is the same stack with a layer of HfO₂, less this stack's. In trials with P alone, no chain of bonds joined the silica to the hafnia in 3 of 16 cells. The shift of such a cell is that of two separate faces with the oxide between them, and not of a bonded gate stack.", "check_against_measurements": "This method missed its check: for six elements, differences between mean shifts were 0.32 V off, where 0.25 was allowed and predicting no change gives 0.44. That supports a large change's direction, and not its size. The other quantities are unchecked. No measured shift was compared for P. No measured shift was compared for Po.", "limits": "There is no silicon channel, gate metal or fixed charge, and the layer was put at the interface by hand. The potentials have no explicit long-range electrostatics. PET-MAD's energies favour large dipoles more than r²SCAN's do, so it probably exaggerates differences between layers. The slab's free faces can set its gap. The melt's height is fixed by an assumed volume for each oxide, which the added thickness mostly repeats.", "note": "This is one small glass. Its step scatters from glass to glass by 0.6 to 1.2 V, depending on the layer, so only the mean of many is a prediction. A state's shares are as the DFT code divides it among the atoms, and another division would give other shares.", "zero_of_the_shifts": "The blank only adds HfO₂ to HfO₂, which should shift nothing, yet its vacuum step lies 0.26 ± 0.05 V from that of the stack with no layer, for an unknown cause. So the zero of these shifts is unsure by about that much, and those from the blank were mostly more negative than the measured ones.", "threshold_shift_of_all_cells_V": {"mean": -1.216, "standard_error": 0.086, "cells": 121, "mean_from_the_stack_with_no_layer": -0.967}, "r2SCAN": {"vacuum_step_hafnia_less_silica_eV": -0.399, "slab_gap_eV": 3.342, "highest_filled_state_shares": {"O": 0.95, "Si": 0.0, "Hf": 0.05, "P": 0.0, "Po": 0.0}, "lowest_empty_state_shares": {"O": 0.47, "Si": 0.0, "Hf": 0.04, "P": 0.03, "Po": 0.45}, "threshold_shift_V": -1.392, "largest_force_left_eV_per_angstrom": 0.051, "dopants": {"P": {"effective_coordination_number": 3.92, "oxygen_bond_angstrom": 1.542, "share_of_its_oxygens_on_Si": 0.0, "share_of_its_oxygens_on_Hf": 0.7}, "Po": {"effective_coordination_number": 4.34, "oxygen_bond_angstrom": 2.147, "share_of_its_oxygens_on_Si": 0.0, "share_of_its_oxygens_on_Hf": 0.5}}, "Si_O_Si_bridges": 48, "oxygens_on_one_Si": 0, "O_O_bonds": 0}, "structure_from_the_learned_potentials": {"cell_angstrom": [10.5, 10.5, 30.0], "elements": "O O Si O Si O Si O O O O Si O Si O O Si O O O O O O Si O O O O Si O O O Si Si Si O O Si O O Si O Si O O Si Si O O Si O Si Si O Si Si O O O O O O O O O O O Si O O Si Si Hf O O Hf O Hf Hf O O O O O O Hf O Hf O O O O O Hf Hf O Hf Hf O O Hf Hf O O Hf Hf Hf O O Hf O Hf O O O O O O Hf Hf O O O Hf O Hf O O O O O O O O O O O O Hf O O O Hf Hf P O O O O O O P Po O P O P O O O P O O O O Po O O P O O", "tags": "111000110001001010101111110011110111101001001100010100001011100110110101222222112212222211212222122111211211212111222212121211211121111121121121111111111111111111111111111", "positions_angstrom": [[7.043, 2.64, 10.29], [3.511, 5.54, 9.833], [0.593, 6.212, 10.792], [10.055, 2.446, 8.882], [4.059, 4.326, 5.932], [10.076, 6.903, 7.723], [3.416, 6.139, 11.333], [8.001, 1.342, 12.367], [9.13, 8.247, 5.845], [6.52, 6.773, 7.686], [8.006, 0.011, 5.777], [4.378, 8.818, 10.519], [5.602, 4.932, 5.866], [1.937, 6.441, 5.624], [1.165, 7.285, 9.68], [5.473, 0.71, 6.514], [6.336, 5.39, 11.828], [7.048, 4.171, 7.918], [7.257, 6.705, 12.128], [9.766, 10.467, 7.63], [8.899, 0.39, 10.073], [5.614, 8.06, 9.846], [3.598, 9.523, 9.275], [3.041, 0.548, 9.237], [4.848, 3.426, 9.217], [9.833, 6.915, 11.524], [3.003, 5.303, 5.086], [2.064, 6.485, 7.249], [8.962, 0.137, 11.652], [6.877, 3.975, 12.525], [2.079, 3.392, 9.228], [4.732, 5.584, 12.164], [3.913, 1.186, 6.358], [8.377, 7.618, 11.328], [6.394, 3.822, 9.356], [0.712, 1.367, 16.6], [1.863, 5.849, 11.777], [9.46, 9.825, 6.14], [6.514, 5.179, 10.232], [7.665, 1.368, 7.971], [1.809, 9.397, 5.881], [8.084, 7.74, 9.718], [6.841, 5.403, 6.863], [6.835, 9.361, 7.89], [8.407, 9.14, 11.957], [0.574, 3.314, 9.839], [6.793, 7.977, 8.745], [0.389, 10.054, 5.356], [3.007, 0.001, 5.649], [4.206, 0.924, 11.766], [3.948, 2.685, 5.639], [3.456, 4.196, 8.955], [1.074, 7.456, 8.084], [0.328, 6.162, 5.319], [9.141, 1.09, 8.646], [9.542, 6.713, 6.197], [4.77, 9.901, 11.679], [3.537, 4.511, 7.412], [4.008, 1.376, 10.234], [5.387, 1.851, 12.387], [0.059, 4.833, 10.085], [3.166, 1.264, 7.804], [1.465, 8.93, 7.444], [0.726, 2.589, 11.288], [3.501, 7.741, 11.308], [2.218, 7.992, 5.119], [0.02, 0.253, 12.123], [6.832, 2.452, 11.892], [8.254, 5.712, 6.083], [1.583, 0.522, 9.972], [6.946, 0.243, 7.02], [1.274, 1.074, 11.497], [9.817, 8.833, 24.477], [2.813, 2.336, 22.908], [8.062, 4.74, 24.904], [8.065, 0.926, 23.389], [9.811, 2.338, 22.905], [4.564, 0.926, 23.392], [4.636, 5.05, 18.848], [7.853, 1.118, 21.286], [2.813, 7.584, 22.892], [1.065, 9.978, 24.909], [8.215, 8.915, 21.04], [8.068, 9.982, 24.91], [9.815, 5.056, 23.089], [6.315, 8.834, 24.481], [6.313, 10.31, 23.099], [1.066, 6.171, 23.372], [1.13, 3.595, 20.938], [7.854, 8.219, 18.776], [4.561, 9.981, 24.914], [2.398, 3.045, 18.739], [9.82, 7.584, 22.889], [2.815, 3.589, 24.49], [6.314, 3.592, 24.485], [8.062, 2.296, 24.861], [2.877, 2.201, 20.719], [9.813, 3.59, 24.487], [9.816, 10.31, 23.093], [5.502, 6.795, 19.113], [0.455, 7.485, 17.66], [8.335, 4.546, 18.972], [4.566, 2.294, 24.865], [4.314, 3.711, 20.531], [6.402, 7.596, 20.653], [1.065, 0.925, 23.387], [9.932, 2.217, 20.71], [0.975, 6.506, 21.302], [1.065, 7.535, 24.847], [9.69, 7.465, 20.71], [1.065, 4.734, 24.905], [1.101, 4.53, 19.231], [2.419, 5.954, 15.151], [4.647, 1.337, 21.359], [6.315, 5.057, 23.084], [8.068, 7.542, 24.843], [6.31, 2.336, 22.905], [2.816, 5.054, 23.091], [2.777, 7.278, 20.765], [8.065, 6.174, 23.37], [9.162, 7.592, 16.748], [4.566, 4.738, 24.906], [7.975, 6.327, 21.057], [2.814, 8.832, 24.48], [0.507, 8.304, 19.424], [5.17, 9.458, 15.893], [1.06, 2.291, 24.862], [4.582, 6.65, 21.347], [9.939, 6.001, 19.117], [2.423, 3.568, 15.836], [6.317, 7.587, 22.891], [6.303, 1.138, 16.671], [9.984, 3.347, 18.898], [4.632, 9.403, 17.819], [6.71, 8.129, 16.532], [1.17, 1.108, 21.276], [4.568, 7.541, 24.843], [0.55, 9.384, 16.78], [6.209, 2.746, 20.865], [2.815, 10.309, 23.096], [2.744, 5.839, 19.378], [8.266, 3.513, 20.765], [4.565, 6.173, 23.37], [7.923, 10.377, 19.716], [7.758, 7.459, 17.388], [4.183, 5.736, 16.912], [3.701, 0.76, 19.125], [8.882, 0.329, 16.937], [5.012, 3.073, 17.608], [0.986, 5.297, 17.09], [4.166, 7.764, 15.347], [10.343, 0.123, 16.323], [2.855, 1.788, 16.918], [5.684, 9.621, 20.029], [3.352, 6.76, 16.17], [7.587, 3.17, 17.426], [1.419, 4.758, 15.668], [3.791, 0.359, 15.606], [9.628, 0.662, 19.475], [0.324, 4.547, 14.728], [6.352, 2.32, 17.69], [6.71, 10.075, 14.644], [6.524, 1.591, 19.078], [2.67, 0.995, 12.376], [2.407, 7.544, 17.079], [7.922, 1.044, 15.143], [6.395, 4.319, 19.502], [9.904, 0.122, 14.819], [4.347, 9.857, 19.24], [7.551, 5.97, 17.637], [3.295, 8.991, 19.939]]}, "structure_after_r2SCAN": {"cell_angstrom": [10.5, 10.5, 30.0], "elements": "O O Si O Si O Si O O O O Si O Si O O Si O O O O O O Si O O O O Si O O O Si Si Si O O Si O O Si O Si O O Si Si O O Si O Si Si O Si Si O O O O O O O O O O O Si O O Si Si Hf O O Hf O Hf Hf O O O O O O Hf O Hf O O O O O Hf Hf O Hf Hf O O Hf Hf O O Hf Hf Hf O O Hf O Hf O O O O O O Hf Hf O O O Hf O Hf O O O O O O O O O O O O Hf O O O Hf Hf P O O O O O O P Po O P O P O O O P O O O O Po O O P O O", "tags": "111000110001001010101111110011110111101001001100010100001011100110110101222222112212222211212222122111211211212111222212121211211121111121121121111111111111111111111111111", "positions_angstrom": [[7.028, 2.651, 10.275], [3.492, 5.569, 9.815], [0.583, 6.221, 10.789], [10.055, 2.446, 8.882], [4.059, 4.326, 5.932], [10.076, 6.903, 7.723], [3.405, 6.157, 11.32], [7.941, 1.334, 12.353], [9.13, 8.247, 5.845], [6.52, 6.773, 7.686], [8.006, 0.011, 5.777], [4.372, 8.825, 10.503], [5.602, 4.932, 5.866], [1.937, 6.441, 5.624], [1.162, 7.292, 9.678], [5.473, 0.71, 6.514], [6.331, 5.409, 11.821], [7.048, 4.171, 7.918], [7.248, 6.724, 12.12], [9.766, 10.467, 7.63], [8.919, 0.404, 10.086], [5.597, 8.056, 9.827], [3.585, 9.537, 9.27], [3.031, 0.561, 9.242], [4.837, 3.448, 9.233], [9.829, 6.931, 11.52], [3.003, 5.303, 5.086], [2.064, 6.485, 7.249], [8.947, 0.16, 11.678], [6.855, 3.988, 12.506], [2.074, 3.401, 9.225], [4.722, 5.6, 12.141], [3.913, 1.186, 6.358], [8.373, 7.634, 11.33], [6.385, 3.842, 9.356], [-0.172, 1.098, 16.547], [1.855, 5.857, 11.772], [9.46, 9.825, 6.14], [6.512, 5.201, 10.222], [7.665, 1.368, 7.971], [1.809, 9.397, 5.881], [8.08, 7.75, 9.718], [6.841, 5.403, 6.863], [6.835, 9.361, 7.89], [8.398, 9.154, 11.952], [0.568, 3.324, 9.838], [6.793, 7.977, 8.745], [0.389, 10.054, 5.356], [3.007, 0.001, 5.649], [4.203, 0.933, 11.756], [3.948, 2.685, 5.639], [3.446, 4.212, 8.958], [1.074, 7.456, 8.084], [0.328, 6.162, 5.319], [9.141, 1.09, 8.646], [9.542, 6.713, 6.197], [4.773, 9.918, 11.646], [3.537, 4.511, 7.412], [4.004, 1.394, 10.228], [5.377, 1.866, 12.39], [0.056, 4.845, 10.072], [3.166, 1.264, 7.804], [1.465, 8.93, 7.444], [0.726, 2.609, 11.291], [3.489, 7.76, 11.304], [2.218, 7.992, 5.119], [0.006, 0.286, 12.159], [6.829, 2.469, 11.876], [8.254, 5.712, 6.083], [1.575, 0.544, 9.982], [6.946, 0.243, 7.02], [1.261, 1.091, 11.51], [8.778, 8.627, 24.502], [1.774, 2.13, 22.933], [7.023, 4.534, 24.928], [7.026, 0.719, 23.413], [8.772, 2.132, 22.93], [3.525, 0.719, 23.416], [3.627, 4.885, 18.89], [6.811, 0.908, 21.311], [1.774, 7.377, 22.917], [0.026, 9.771, 24.934], [7.177, 8.689, 21.072], [7.029, 9.776, 24.934], [8.776, 4.85, 23.114], [5.276, 8.628, 24.506], [5.274, 10.104, 23.124], [0.027, 5.965, 23.396], [0.106, 3.386, 20.942], [6.844, 8.079, 18.769], [3.522, 9.775, 24.939], [1.354, 2.79, 18.737], [8.781, 7.378, 22.914], [1.776, 3.383, 24.515], [5.275, 3.386, 24.51], [7.023, 2.09, 24.886], [1.84, 1.975, 20.742], [8.774, 3.384, 24.512], [8.777, 10.104, 23.118], [4.477, 6.628, 19.138], [-0.517, 7.277, 17.67], [7.3, 4.407, 19.084], [3.527, 2.088, 24.89], [3.269, 3.488, 20.532], [5.375, 7.397, 20.696], [0.026, 0.718, 23.412], [8.89, 2.007, 20.734], [-0.053, 6.324, 21.325], [0.025, 7.329, 24.872], [8.687, 7.276, 20.72], [0.026, 4.528, 24.93], [0.078, 4.297, 19.227], [1.487, 5.772, 15.174], [3.608, 1.124, 21.374], [5.276, 4.851, 23.108], [7.028, 7.335, 24.868], [5.271, 2.13, 22.93], [1.777, 4.848, 23.116], [1.751, 7.067, 20.791], [7.026, 5.968, 23.394], [8.188, 7.374, 16.78], [3.527, 4.532, 24.93], [6.964, 6.104, 20.964], [1.775, 8.626, 24.504], [-0.515, 8.127, 19.417], [4.242, 9.277, 15.893], [0.021, 2.085, 24.887], [3.55, 6.427, 21.358], [8.972, 5.814, 19.121], [1.504, 3.371, 15.854], [5.278, 7.381, 22.916], [5.418, 0.956, 16.658], [8.922, 3.172, 18.949], [3.706, 9.226, 17.82], [5.76, 7.949, 16.514], [0.129, 0.896, 21.286], [3.529, 7.334, 24.868], [-0.406, 9.124, 16.675], [5.161, 2.533, 20.896], [1.775, 10.102, 23.121], [1.715, 5.619, 19.407], [7.216, 3.304, 20.824], [3.526, 5.967, 23.395], [6.876, 10.17, 19.761], [6.778, 7.282, 17.411], [3.234, 5.548, 16.936], [2.674, 0.529, 19.124], [7.975, 0.12, 16.866], [4.019, 2.834, 17.586], [0.023, 5.076, 17.077], [3.208, 7.586, 15.373], [9.432, -0.107, 16.231], [1.929, 1.61, 16.946], [4.647, 9.413, 20.076], [2.401, 6.579, 16.202], [6.591, 3.012, 17.481], [0.5, 4.555, 15.663], [2.91, 0.208, 15.637], [8.568, 0.466, 19.483], [-0.56, 4.341, 14.684], [5.385, 2.124, 17.696], [5.789, 9.903, 14.608], [5.5, 1.386, 19.082], [2.67, 1.007, 12.369], [1.459, 7.344, 17.125], [7.009, 0.833, 15.132], [5.355, 4.118, 19.542], [8.975, -0.063, 14.731], [3.338, 9.636, 19.238], [6.542, 5.806, 17.695], [2.279, 8.736, 19.875]]}, "run_times": ["melt and quench of 2 cells with the learned potential PET-MAD, 64 runs (171 atoms): 2,550 to 6,141 s each on 4 vCPUs (AMD EPYC, Intel Xeon).", "r²SCAN relaxation, 126 runs (171 atoms): 370 to 3,231 s each on 16 vCPUs (AMD EPYC, Intel Xeon).", "HSE06 single point, 4 runs (171 atoms): 713 to 1,000 s each on 16 vCPUs (AMD EPYC)."]}